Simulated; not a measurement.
{"formula": "V2O5", "space_group": "Pnma", "property": "vacancy", "of": {"defect": "V vacancy", "site": ["V", "4c", 0.0703, 0.25, 0.1064], "charge": 0}, "method": {"name": "r²SCAN+rVV10 supercell, relaxed in a fixed cell", "program": "dft", "known_error": "In 25 pure metals the vacancy's energy was 0.3 eV from the measured one on average and up to 1.1 eV off, and five vacancies other than O's in compounds with a gap were 0.2 to 1.1 eV too low; no alloy or metallic compound was checked, and of magnetic compounds only two oxides, whose O vacancies were 0.3 and 0.9 eV too high."}, "notes": ["It is in a supercell of 84 atoms that repeats every 10.5 Å.", "In the compound the chemical potential of V is at most its element's, and wherever it is lower, the vacancy costs less by as much.", "Only the neutral defect was calculated, though in a crystal with a gap a charged one may cost less.", "An element's sites are numbered in the order in which the structure lists them.", "The remaining notes are on the crystal's structure and ground state.", "In our tests on thirteen oxides of pentavalent V, the gap in r²SCAN was from 13% narrower than the measured one to 30% wider, and more often wider."], "caution": "The crystal's structure or ground state is in some doubt; see the notes after the results.", "structure": {"cell": {"a": 9.897, "b": 3.555, "c": 9.849}, "sites": [["V", "4c", 0.0703, 0.25, 0.1064], ["V", "4c", 0.374, 0.25, 0.0168], ["O", "4c", 0.0711, 0.25, 0.5372], ["O", "4c", 0.2441, 0.25, 0.1437], ["O", "4c", 0.2882, 0.25, 0.8826], ["O", "4c", 0.4359, 0.25, 0.544], ["O", "4c", 0.4955, 0.25, 0.2523]], "relaxed_in": "r²SCAN+rVV10", "starting_structure": "a calculated one from the Materials Project"}, "values": {"formation_energy_with_its_atom_put_in_its_element_eV": 11.25, "the_same_with_no_atom_moved_eV": 16.27, "element_as": "bcc V (space group Im-3m)", "change_of_net_moment_muB": 1.0}, "ground_state": {"method": "r²SCAN+rVV10", "program": "dft", "energy_above_hull_meV_per_atom": 26, "magnetic_order": "none"}, "notes_on_the_results": {"notes": ["Of the sites that DFT relaxed, the cheapest is V1.", "Relaxing moves the nearest atoms: 4 O by between 0.71 Å inwards and 0.05 Å outwards. That counts only the distance from the site, and the whole move is up to 1.72 Å. The distances that shorten by 0.4 Å or more, to under 3.6 Å, are 1 O–O from 2.67 to 1.27 Å, 1 O–O from 2.77 to 1.46 Å, 1 O–V from 3.89 to 2.91 Å, 1 O–V from 4.38 to 3.11 Å, 1 O–V from 3.97 to 3.17 Å, 1 O–O from 2.70 to 2.29 Å and 5 more, which may include new bonds.", "The crystal's gap in r²SCAN+rVV10 is 2.33 eV, and the vacancy leaves 1.0 empty states in it, about 1.8 eV above the valence band. Its filled levels lie up to about 0.2 eV above the valence band.", "A learned potential (PET-OMat) gave DFT its first guesses. It also pushed the atoms around this vacancy to look for other minima, and the lowest that it reached in that way led DFT to a higher form. From the undistorted crystal, DFT reached the same energy. 20 further starting structures for DFT had a new bond or two between the vacancy's anions, or one anion moved into the empty site. Those gave no clearly lower form. Also relaxed: V1 from a pushed guess, 0.06 eV higher (its largest move is O's 1.69 Å and its shortest new contact is O–O at 1.27 Å); V1 from a starting structure with bonded anions, 0.16 eV higher (its largest move is O's 1.72 Å, its shortest new contact is O–O at 1.19 Å and its highest filled level lies about 0.4 eV above the valence band); V2 from its first guess, 0.25 eV higher (its largest move is O's 1.58 Å and its shortest new contact is O–O at 1.31 Å); V2 from a starting structure with bonded anions, 0.30 eV higher; V1 from a starting structure with an anion in the empty site, 0.37 eV higher; V2 from a starting structure with an anion in the empty site, 0.43 eV higher; V2 from a starting structure with an anion in the empty site, 0.48 eV higher; V2 from a starting structure with bonded anions, 0.48 eV higher; V2 from a starting structure with an anion in the empty site, 0.73 eV higher; V1 from a starting structure with bonded anions, 1.21 eV higher; V2 from a starting structure with bonded anions, 1.32 eV higher; V1 from a starting structure with an anion in the empty site, 1.36 eV higher; and 3 more.", "The remaining notes are on the crystal's structure and ground state.", "The crystal lies 26 meV per atom above another structure of this formula, one from our own calculations in space group P4/n.", "Another structure of this formula, a measured one (COD 2020756) in space group Pmmn, lies 13 meV per atom below the crystal."]}, "run_times": {"this_property": ["The learned potential PET-OMat, relaxations of a supercell with a vacancy (83 atoms, 2 defect positions): 4.3 min on 16 vCPUs (Intel Xeon).", "r²SCAN+rVV10 relaxation in a fixed cell, 50 runs (8 k-points): from 43 s (84 atoms, 6 steps) to 3.6 min (83 atoms, spin-polarised, 13 steps) on 16 vCPUs (AMD EPYC), summing to 94 min.", "r²SCAN+rVV10 single point, 56 runs (83 atoms, spin-polarised): from 27 s (8 k-points) to 2.3 min (3×3×3 k-mesh) on 16 vCPUs (AMD EPYC), summing to 47 min.", "r²SCAN+rVV10 single point (28 atoms, 24 k-points): 15 s on 4 vCPUs (AMD EPYC).", "r²SCAN+rVV10 single point (28 atoms, 81 k-points): 12 s on 16 vCPUs (AMD EPYC).", "r²SCAN+rVV10 relaxation in a fixed cell, 3 runs (83 atoms, 8 k-points): from 73 s (10 steps) to 79 s (11 steps) on 16 vCPUs (AMD EPYC), summing to 3.8 min.", "Together these used 40 vCPU-hours.", "Its runs, timed or not, include those on the perfect crystal, but not any shared ones behind its element's energy."]}}